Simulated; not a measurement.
{"formula": "Ag2Au3In", "space_group": "Pmmn", "property": "plasma frequency and Fermi velocity", "method": {"name": "r²SCAN", "program": "The DFT code and BoltzTraP2 26.3.1", "known_error": "In our tests on 28 metals, its plasma frequencies missed the measured ones by 13% in the median and were mostly too high, most of all in the magnets Fe and FeSn, at 1.7 and 2.6 times the measured."}, "notes": ["BoltzTraP2 interpolated the bands from 1134 irreducible k-points. The sums over the Fermi surface are at 300 K, without spin–orbit coupling. The plasma frequency is Drude's, unscreened. All electrons are taken to have one mean free path λ, which isn't calculated. Correlations that make electrons heavier are left out."], "caution": "The crystal's structure or ground state is in some doubt; see the notes after the results.", "values": {"plasma_frequency_eV": 7.01, "rms_fermi_velocity_1e5_m_per_s": 11.3, "resistivity_times_mean_free_path_1e-16_ohm_m2": 11.8, "lowest_plasma_frequency_eV": 5.73, "highest_plasma_frequency_eV": 8.21, "resistivity_times_mean_free_path_along_best_axis_1e-16_ohm_m2": 8.92, "resistivity_times_mean_free_path_along_worst_axis_1e-16_ohm_m2": 16.6}, "structure": {"origin_choice": 2, "cell": {"a": 4.816, "b": 8.74, "c": 5.136}, "sites": [["Ag", "4e", 0.25, 0.0835, 0.0963], ["Au", "2a", 0.25, 0.25, 0.601], ["Au", "4e", 0.25, 0.5819, 0.5928], ["In", "2b", 0.25, 0.75, 0.0904]], "relaxed_in": "r²SCAN", "starting_structure": "a calculated one from the Alexandria database"}, "ground_state": {"method": "r²SCAN", "program": "dft", "energy_above_hull_meV_per_atom": 48, "magnetic_order": "none"}, "notes_on_the_results": {"notes": ["The plasma frequency is 8.21 eV along a, 6.87 along c and 5.73 along b, with a root mean square of 7.01. On their own k-mesh, these sums have 0.27 states per eV and atom at the Fermi level.", "The resistivity times λ is 8.92 × 10⁻¹⁶ Ω m² along a, 12.4 along c and 16.6 along b, with a harmonic mean of 11.8.", "The remaining notes are on the crystal's structure and ground state.", "Another structure of this formula, one from Alexandria in space group P2/m, lies 6 meV per atom below the crystal."]}, "run_times": {"this_property": ["r²SCAN single point with band energies, 8 runs (12 atoms, 192 k-points): from 12 s (bands at 72 k-points) to 69 s (bands at 320 k-points) on 16 vCPUs (Intel Xeon), summing to 4.7 min.", "BoltzTraP2, band interpolation and Boltzmann transport, 4 runs (12 atoms): from 14 s (8 bands, 72 irreducible k-points) to 19 s (8 bands, 1,134 irreducible k-points) on 4 vCPUs (AMD EPYC), summing to 64 s.", "Together these used 79 vCPU-minutes."]}}